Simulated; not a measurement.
{"formula": "Cs2NaSbBr6", "space_group": "Fm-3m", "property": "orbital make-up of the electronic states", "method": {"name": "r²SCAN+rVV10, with Löwdin's projections of the states", "program": "our DFT code", "known_error": "In our tests on 61 crystals, our DFT code and VASP agreed within 0.05 eV on a centre and 1 point on a share nine times in ten, but another choice of orbitals often changes a share by 10 to 60% of itself, and typically moves a centre by 0.1 eV, or by 0.3 for an early metal's d and 0.7 for a metal's p."}, "notes": ["Our DFT code projects the states on free atoms' orbitals, made orthogonal by Löwdin's method, and our own script averages over energy, so counts and shares are approximate.", "A shell's centre is the mean energy of the middle 80% of its filled states, over all its element's atoms, and its marks are the means around their 10% and 90% points. Its count includes its share of the bonds, so a formally empty shell has one too.", "Energies are from the valence-band top, and states are counted down to −17 eV. A shell may have gaps between its marks, so its centre is a mean and needn't be a level. Weight in a distant band can pull a mark far out, and the centre too.", "The shares of the highest filled and the lowest empty state are means over any states that are degenerate with them. Those within 0.3 eV can differ, since a flatter band nearby can outweigh that state.", "The rest of the states lies in shells that aren't named, such as most elements' outer s, or in no orbital, as between the atoms. Most metals' empty p shells aren't projected on, so their neighbours' counts and shares take in part of that weight.", "The empty d shell of Cs isn't projected on, so the other atoms' shares take in part of that weight.", "These states are calculated without spin–orbit coupling, which would split Br 4p, Cs 5p and Sb 5p.", "The remaining notes are on the crystal's structure and ground state.", "The gap of a halide in r²SCAN+rVV10 is typically 25 to 35% too narrow, by our tests."], "values": {"filled_shells": {"Cs 5p": {"electrons_per_atom": 6.0, "centre_eV": -7.34, "lower_mark_eV": -7.4, "upper_mark_eV": -7.3}, "Sb 5s": {"electrons_per_atom": 2.0, "centre_eV": -7.38, "lower_mark_eV": -11.6, "upper_mark_eV": -0.2}, "Sb 5p": {"electrons_per_atom": 2.1, "centre_eV": null, "lower_mark_eV": null, "upper_mark_eV": -3.6}, "Br 4p": {"electrons_per_atom": 5.6, "centre_eV": -1.85, "lower_mark_eV": -3.6, "upper_mark_eV": -1.0}}, "shares_within_0.3_eV_of_the_valence_band_top_percent": {"Br 4p": 76, "Sb 5s": 21, "the rest": 2}, "shares_within_0.3_eV_of_the_conduction_band_bottom_percent": {"Sb 5p": 58, "Br 4p": 18, "the rest": 24}, "shares_of_the_highest_filled_state_percent": {"Br 4p": 77, "Sb 5s": 22, "the rest": 1}, "shares_of_the_lowest_empty_state_percent": {"Sb 5p": 58, "Br 4p": 14, "the rest": 28}}, "structure": {"cell": {"a": 11.242}, "sites": [["Cs", "8c", 0.25, 0.25, 0.25], ["Na", "4a", 0, 0, 0], ["Sb", "4b", 0.5, 0.5, 0.5], ["Br", "24e", 0.2526, 0, 0]], "relaxed_in": "r²SCAN+rVV10", "starting_structure": "a calculated one from the Materials Project"}, "ground_state": {"method": "r²SCAN+rVV10", "program": "our DFT code", "energy_above_hull_meV_per_atom": 15, "magnetic_order": "none"}, "notes_on_the_results": {"notes": ["Part of Sb 5p lies far down, among the s bands, which pull its lower mark down to −13.6 eV, and can pull its centre too, which comes out at −4.72 eV, so neither is given as a value.", "The highest energy at which Cs 5p holds most of the states is −7.30 eV, and the next band begins 3.00 eV above that."]}, "run_times": {"this_property": ["Our DFT code, r²SCAN+rVV10 single point with density of states (10 atoms, 4×4×4 k-mesh, 9×9×9 k-mesh for the density of states): 11 s on 16 vCPUs (Intel Xeon)."]}}